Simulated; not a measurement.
{"title": "On α-cristobalite SiO₂(101) with 4.9 F per nm², HCl hands one Cl to one Si atom, and leaves with one of the surface's halogen atoms", "sort": "barrier of a ligand exchange", "process": "A model of a step in thermal atomic layer etching. Materials and reagents are varied systematically, so this pair needn't be a known or workable etch.", "equation": "F* + HCl → Cl* + HF", "notation": "A star marks what is bound to the surface. Each gas is the one written molecule, though some would condense or form dimers, as those of Al and Ga do strongly.", "surface": "α-cristobalite SiO₂(101) with 4.9 F per nm². The reacting atom is one of the top Si atoms, chosen for its bonds to F. It starts with 3 O and 1 F as neighbours, of which 1 F is terminal. Only paths that hand the ligand to that atom were searched.", "series": [{"series": "On fluorides and fluorinated surfaces, HCl hands one Cl to a metal atom, and leaves with one of the surface's halogen atoms", "what_changes": "the surface", "here": "α-cristobalite SiO₂(101) with 4.9 F per nm²"}, {"series": "On α-cristobalite SiO₂(101) with 4.9 F per nm², a reagent hands one Cl to one Si atom, and leaves with one of the surface's halogen atoms", "what_changes": "the reagent", "here": "HCl"}, {"series": "On α-cristobalite SiO₂(101) with 4.9 F per nm², HL hands one L to one Si atom, and leaves with one of the surface's halogen atoms", "what_changes": "the ligand L", "here": "Cl"}], "method": {"slab": "The slab was cut from the bulk crystal, with two sheets of tetrahedra. Its lowest layers are held at the bulk's places, and their cut bonds are capped with H. Its top was annealed with the learned potential PET-MAD-S 1.6, and r²SCAN+rVV10 then chose among several forms. For this record DFT relaxed all but the 40 held atoms of the slab's 104 (Si₃₂H₈O₅₆F₈), in a periodic cell of 12.86 by 12.86 Å at 99° (1.63 nm²) that is 22.5 Å high.", "dft": "Plane-wave PAW DFT, with a cutoff of 570 eV (around which the plane waves fade out), the Γ point alone, Gaussian smearing of 0.02 eV and a dipole correction. Each gas is one molecule in a box, at the same cutoff. Structures were converged on r²SCAN+rVV10's own forces, to 0.03 eV/Å unless a doubt says otherwise, by our optimiser, in which a learned potential only chooses the next point. Each energy is then a single point with a search for lower electronic states, magnetic ones included. The values in HSE06-D3(BJ), rev-vdW-DF2, RPBE and ωB97M-V are such single points on r²SCAN+rVV10's structures, and not those methods' own minima or saddles. RPBE has no dispersion term, so can put a state that dispersion binds, as it does a large adsorbed molecule, far too high.", "search": "Paths were searched with the potential PET-MAD (PET-MAD-S 1.6, learned from r²SCAN without spin), with D3(BJ) added. From 1 choice of reacting atoms it relaxed 213 poses with the bonds half made, tried to climb from 25 of them to saddles, and drove the bonds from 20 other starts, and found 45 paths, repeats included. 3 of the lowest paths were then tried in DFT. The record gives one that runs downhill from the gas if there is one, and otherwise the lowest, preferring those without side reactions. Each saddle has a negative curvature in DFT, and was followed down on both sides. A lower path, or another reaction altogether, may exist. Any barrier between the gas and the path's start wasn't searched for in DFT. Where a path's products lie above its saddle, it was ranked mostly by their energy in the potential. The potential also searched for deeper bound states, from about 30 starts in which the ligand had already passed. By the potential, none was deep enough for its rise to the products to exceed the path's largest.", "clusters": "A value “on a cluster” is the slab's in ωB97M-V, plus the named method's less ωB97M-V's on H4ClFO3Si, which is cut from each structure around the reacting atoms, with H on its 3 cut bonds. A gas is its own cluster. Those runs are the DFT code's, all-electron and scalar-relativistic, with the functionals in x2c-TZVPPall with added diffuse functions, and with no counterpoise correction. CCSD(T) is on restricted Hartree–Fock orbitals, with a frozen core and frozen natural orbitals, in x2c-TZVPPall, and MP2 adds the step to x2c-QZVPPall with diffuse functions, without extrapolating. Whatever the cluster leaves out, such as most of a molecule's binding by dispersion, stays the hybrid's. As a test of the cut, the change from r²SCAN+rVV10 to ωB97M-V in the barrier differs by 0.00 eV between cluster and slab, or 0% of that value.", "zero_point_terms": "They are harmonic, from the vibrations of 7 atoms at and around the reacting bonds, with all the others held.", "warnings": "The optimiser's points go through the program's interface for dynamics, which can warn of a trajectory's energy whenever the search jumps to an unrelated structure. A real change of electronic state at a given structure shows against its single point, and is then listed as a doubt."}, "known_errors": ["This sort missed our check against the temperatures at which chlorosilanes begin to exchange Cl for F on fluoride powders, which tests only an order. Over 14 cases, the path's highest point over the free reagent in r²SCAN+rVV10 put 16 of 22 like pairs (73%) in the measured order, where the mark was 75% and chance gives 50%. No other reagent or sort of surface was tested. Si(CH₃)₄, which doesn't react, lay above SiCl₄ on 5 of the 5 fluorides that have both values, where the mark was 5 of 6. No single step's measured barrier was found.", "A search with twice the effort and another seed led DFT to a highest saddle or a product over 0.1 eV lower in 8 of 28 repeated cases (by up to 1.19 eV), and to another sort of outcome in 3. On bare oxides alone, it found a lower one in 4 of 7. A finer k-mesh changed 14 cases' energies by 0.003 eV on average (0.4% of their mean size), and by at most 0.01.", "Molecules and crystals passed our check of the changes between like cases, against measured or tabulated enthalpies, which include the vibrations that these energies lack. r²SCAN+rVV10's mean errors, with their shares of the enthalpies' mean size, were 0.17 eV (5%) for 19 sublimations of halides, 0.10 eV (9%) for 13 gaseous dimers and adducts, 0.31 eV (33%) for 9 gas reactions that each exchange two to four F for Cl (half of it from InF₃ alone) and 0.33 eV (35%) for 4 reactions that form gaseous acetylacetonates. In the first two groups its values mostly lie above the enthalpies. On r²SCAN+rVV10's structures the four shares were 4, 8, 50 and 52% in HSE06-D3(BJ); 11, 10, 39 and 46% in rev-vdW-DF2; 43, 42, 41 and 53% in RPBE; 4, 5, 35 and 24% in ωB97M-V.", "Energies are electronic ones, extrapolated to no smearing, with no zero-point, thermal or entropy terms and no spin–orbit coupling. They hold for this slab and coverage, and the slab's size wasn't varied for this case."], "reacting_bonds": {"site_and_mechanism": "H goes to a terminal F of the same Si atom", "bonds_to_form": ["Cl106–Si82", "H105–F102"], "bonds_to_break": ["H105–Cl106"], "bonds_free_to_break_or_stay": ["F102–Si82"]}, "outcome": "One saddle was found on the path.", "values": [{"quantity": "barrier", "definition": "The energy of the saddle less that of the path's start.", "eV": {"r²SCAN+rVV10": 1.77, "CCSD(T) on a cluster": 2.08, "HSE06-D3(BJ)": 1.83, "rev-vdW-DF2": 1.68, "RPBE": 1.82, "ωB97M-V": 1.9}, "agreement": "The slab's 4 methods with dispersion span 0.22 eV, or 12% of r²SCAN+rVV10's value.", "zero_point_term_to_add_eV": {"r²SCAN+rVV10": -0.03}}, {"quantity": "saddle's energy from the gas", "definition": "The energy of the saddle less that of the reactants apart. It's negative where the saddle lies below the gas's level.", "eV": {"r²SCAN+rVV10": 1.56, "CCSD(T) on a cluster": 1.89, "HSE06-D3(BJ)": 1.62, "rev-vdW-DF2": 1.52, "RPBE": 1.89, "ωB97M-V": 1.7}, "agreement": "The slab's 4 methods with dispersion agree on the sign, and span 0.18 eV, or 12% of r²SCAN+rVV10's value. RPBE, without dispersion, has the same sign as r²SCAN+rVV10.", "zero_point_term_to_add_eV": {"r²SCAN+rVV10": 0.0}}, {"quantity": "reverse barrier", "definition": "The energy of the saddle less that of the path's end.", "eV": {"r²SCAN+rVV10": 1.26, "CCSD(T) on a cluster": 1.54, "HSE06-D3(BJ)": 1.38, "rev-vdW-DF2": 1.2, "RPBE": 1.34, "ωB97M-V": 1.4}, "agreement": "The slab's 4 methods with dispersion span 0.20 eV, or 16% of r²SCAN+rVV10's value.", "zero_point_term_to_add_eV": {"r²SCAN+rVV10": -0.09}}, {"quantity": "largest rise", "definition": "Each method's own largest rise from one state to a later one, between the reactants and the products, among the states that it calculated. In r²SCAN+rVV10 it's from the path's start to the saddle.", "eV": {"r²SCAN+rVV10": 1.77, "CCSD(T) on a cluster": 2.08, "HSE06-D3(BJ)": 1.83, "rev-vdW-DF2": 1.68, "RPBE": 1.89, "ωB97M-V": 1.9}, "agreement": "The slab's 4 methods with dispersion span 0.22 eV, or 12% of r²SCAN+rVV10's value.", "zero_point_term_to_add_eV": {"r²SCAN+rVV10": -0.03}}, {"quantity": "adsorption energy", "definition": "The energy of the path's start less that of the reactants apart. It's negative where the gas binds, before it reacts. Only places near the reacting sites were searched.", "eV": {"r²SCAN+rVV10": -0.21, "CCSD(T) on a cluster": -0.19, "HSE06-D3(BJ)": -0.21, "rev-vdW-DF2": -0.17, "RPBE": 0.07, "ωB97M-V": -0.2}, "agreement": "The slab's 4 methods with dispersion agree on the sign, and span 0.04 eV, or 19% of r²SCAN+rVV10's value. RPBE, without dispersion, has the opposite sign to r²SCAN+rVV10.", "zero_point_term_to_add_eV": {"r²SCAN+rVV10": 0.03}}, {"quantity": "reaction energy", "definition": "The energy of the products apart less that of the reactants apart. It's negative where the step releases energy. The surface after was relaxed from this path's end, and may not be in its lowest form.", "eV": {"r²SCAN+rVV10": 0.54, "CCSD(T) on a cluster": 0.55, "HSE06-D3(BJ)": 0.42, "rev-vdW-DF2": 0.48, "RPBE": 0.52, "ωB97M-V": 0.5}, "agreement": "The slab's 4 methods with dispersion agree on the sign, and span 0.12 eV, or 22% of r²SCAN+rVV10's value. RPBE, without dispersion, has the same sign as r²SCAN+rVV10.", "zero_point_term_to_add_eV": {"r²SCAN+rVV10": 0.03}}, {"quantity": "reaction energy before anything leaves", "definition": "The energy of the path's end less that of the reactants apart.", "eV": {"r²SCAN+rVV10": 0.3, "CCSD(T) on a cluster": 0.36, "HSE06-D3(BJ)": 0.24, "rev-vdW-DF2": 0.31, "RPBE": 0.56, "ωB97M-V": 0.3}, "agreement": "The slab's 4 methods with dispersion agree on the sign, and span 0.07 eV, or 23% of r²SCAN+rVV10's value. RPBE, without dispersion, has the same sign as r²SCAN+rVV10.", "zero_point_term_to_add_eV": {"r²SCAN+rVV10": 0.09}}, {"quantity": "desorption energy of what leaves", "definition": "The energy of the products apart less that of the path's end. It includes the surface's relaxation afterwards, and no barrier to it was searched for.", "eV": {"r²SCAN+rVV10": 0.24, "CCSD(T) on a cluster": 0.2, "HSE06-D3(BJ)": 0.17, "rev-vdW-DF2": 0.17, "RPBE": -0.04, "ωB97M-V": 0.2}, "agreement": "The slab's 4 methods with dispersion agree on the sign, and span 0.07 eV, or 29% of r²SCAN+rVV10's value. RPBE, without dispersion, has the opposite sign to r²SCAN+rVV10.", "zero_point_term_to_add_eV": {"r²SCAN+rVV10": -0.06}}], "rate_constants": {"about": "log₁₀ of rates in s⁻¹ over one saddle at one site, by harmonic transition-state theory. Each takes its method's energies, and r²SCAN+rVV10's quantum vibrations of the atoms that the zero-point terms cover, with those under 50 cm⁻¹ raised to that. The spread is that of the methods with dispersion. It isn't the whole error, since tunnelling, other paths, anharmonic motion and the other atoms' entropy are left out. None is given where a barrier is too low for the theory, or from a molecule that the method binds by under 3kT. They haven't been checked against measurements, and aren't rates of growth or etching.", "tables": [{"of": "From the gas over the saddle. It's for a free site and an ideal gas at 1 Torr, and holds while adsorbed molecules mostly desorb again. None is given where they would mostly fill the site.", "rates": [{"celsius": 150, "log10_per_second": {"r²SCAN+rVV10": -15.8, "CCSD(T) on a cluster": -19.8, "HSE06-D3(BJ)": -16.6, "rev-vdW-DF2": -15.3, "RPBE": -19.8, "ωB97M-V": -17.6}, "spread_in_decades": 4.5}, {"celsius": 250, "log10_per_second": {"r²SCAN+rVV10": -12.3, "CCSD(T) on a cluster": -15.5, "HSE06-D3(BJ)": -12.9, "rev-vdW-DF2": -11.9, "RPBE": -15.5, "ωB97M-V": -13.7}, "spread_in_decades": 3.6}, {"celsius": 350, "log10_per_second": {"r²SCAN+rVV10": -9.9, "CCSD(T) on a cluster": -12.6, "HSE06-D3(BJ)": -10.4, "rev-vdW-DF2": -9.5, "RPBE": -12.6, "ωB97M-V": -11.0}, "spread_in_decades": 3.1}]}, {"of": "From the path's start over the saddle. The molecule can desorb instead, so this doesn't rank gases by how readily they react.", "rates": [{"celsius": 150, "log10_per_second": {"r²SCAN+rVV10": -9.5, "CCSD(T) on a cluster": -13.2, "HSE06-D3(BJ)": -10.2, "rev-vdW-DF2": -8.4, "RPBE": null, "ωB97M-V": -11.1}, "spread_in_decades": 4.8}, {"celsius": 250, "log10_per_second": {"r²SCAN+rVV10": -5.6, "CCSD(T) on a cluster": -8.6, "HSE06-D3(BJ)": -6.2, "rev-vdW-DF2": -4.8, "RPBE": null, "ωB97M-V": -6.9}, "spread_in_decades": 3.8}, {"celsius": 350, "log10_per_second": {"r²SCAN+rVV10": -3.0, "CCSD(T) on a cluster": -5.5, "HSE06-D3(BJ)": -3.4, "rev-vdW-DF2": null, "RPBE": null, "ωB97M-V": -4.1}}]}, {"of": "Backwards from the path's end over the saddle. The molecule can desorb instead, so this doesn't rank gases by how readily they react.", "rates": [{"celsius": 150, "log10_per_second": {"r²SCAN+rVV10": -2.2, "CCSD(T) on a cluster": -5.5, "HSE06-D3(BJ)": -3.6, "rev-vdW-DF2": -1.5, "RPBE": null, "ωB97M-V": -3.9}, "spread_in_decades": 4.0}, {"celsius": 250, "log10_per_second": {"r²SCAN+rVV10": 0.4, "CCSD(T) on a cluster": -2.3, "HSE06-D3(BJ)": null, "rev-vdW-DF2": null, "RPBE": null, "ωB97M-V": -1.0}}, {"celsius": 350, "log10_per_second": {"r²SCAN+rVV10": 2.2, "CCSD(T) on a cluster": null, "HSE06-D3(BJ)": null, "rev-vdW-DF2": null, "RPBE": null, "ωB97M-V": null}}]}]}, "states": {"about": "All of these are r²SCAN+rVV10's, unless a key names another method. An atom's number is its place in the cell, and a bonded neighbour is any atom within about 1.3 times the sum of the covalent radii, which at a saddle can be a mere contact. Energies count from the surface before the step, with any arriving gas far away. An imaginary wavenumber is from DFT's curvature along a direction that the optimiser's model gave, so its size is a lower limit. Stiff vibrations are the harmonic ones above 1300 cm⁻¹, of the atoms around the reacting bonds alone. A slab's gap and edges are those of the whole thin slab at its k-points, surface states and underside included, so they aren't the material's own. Where a molecule has no bound empty level, its LUMO is a state of its box. The dipole is the whole cell's, and is positive where its positive end is on top.", "in_order": [{"state": "the surface before the step", "is": "a minimum", "lengths_Å": {"F102–Si82": 1.57}, "bonded_neighbours_Å": {"Si82": "F102 1.57, O86 1.61, O80 1.61, O58 1.62", "F102": "Si82 1.57"}, "bader_charges_e": {"Si82": 3.37, "F102": -0.86}, "gap_eV": {"r²SCAN+rVV10": 7.07, "HSE06-D3(BJ)": 8.23}, "band_edges_from_the_vacuum_eV": {"r²SCAN+rVV10": {"highest_filled": -9.39, "lowest_empty": -2.32}, "HSE06-D3(BJ)": {"highest_filled": -10.29, "lowest_empty": -2.06}}, "dipole_e_Å": -1.07}, {"state": "the arriving gas", "is": "a molecule of HCl", "lengths_Å": {"H105–Cl106": 1.28}, "stiff_vibrations_per_cm": [2969], "bonded_neighbours_Å": {"H105": "Cl106 1.28", "Cl106": "H105 1.28"}, "bader_charges_e": {"H105": 0.29, "Cl106": -0.29}, "homo_lumo_gap_eV": {"r²SCAN+rVV10": 7.77, "HSE06-D3(BJ)": 8.29}}, {"state": "the path's start", "is": "a minimum", "energy_eV": -0.21, "lengths_Å": {"Cl106–Si82": 3.7, "H105–F102": 2.49, "H105–Cl106": 1.28, "F102–Si82": 1.57}, "stiff_vibrations_per_cm": [2940], "bonded_neighbours_Å": {"Si82": "F102 1.57, O86 1.60, O80 1.61, O58 1.61", "F102": "Si82 1.57", "H105": "Cl106 1.28", "Cl106": "H105 1.28"}, "bader_charges_e": {"Si82": 3.37, "F102": -0.86, "H105": 0.31, "Cl106": -0.3, "sum over the atoms from the gas": 0.01}, "gap_eV": {"r²SCAN+rVV10": 6.38, "HSE06-D3(BJ)": 7.35}, "dipole_e_Å": -1.0}, {"state": "the saddle", "is": "a saddle", "energy_eV": 1.56, "lengths_Å": {"Cl106–Si82": 2.34, "H105–F102": 1.14, "H105–Cl106": 1.55, "F102–Si82": 1.86}, "angles_deg": {"H105–Cl106–Si82": 64, "F102–Si82–Cl106": 72, "Cl106–H105–F102": 135, "Si82–F102–H105": 89}, "imaginary_wavenumber_per_cm": 468, "stiff_vibrations_per_cm": [1559], "bonded_neighbours_Å": {"Si82": "O80 1.61, O86 1.63, O58 1.64, F102 1.86, Cl106 2.34", "F102": "H105 1.14, Si82 1.86", "H105": "F102 1.14, Cl106 1.55", "Cl106": "H105 1.55, Si82 2.34"}, "bader_charges_e": {"Si82": 3.31, "F102": -0.79, "H105": 0.6, "Cl106": -0.61}, "gap_eV": {"r²SCAN+rVV10": 6.78, "HSE06-D3(BJ)": 7.8}, "dipole_e_Å": -0.85}, {"state": "the path's end", "is": "a minimum", "energy_eV": 0.3, "lengths_Å": {"Cl106–Si82": 2.02, "H105–F102": 0.93, "H105–Cl106": 3.38, "F102–Si82": 5.14}, "stiff_vibrations_per_cm": [3974], "bonded_neighbours_Å": {"Si82": "O86 1.61, O80 1.61, O58 1.62, Cl106 2.02", "F102": "H105 0.93", "H105": "F102 0.93", "Cl106": "Si82 2.02"}, "bader_charges_e": {"Si82": 3.3, "F102": -0.74, "H105": 0.73, "Cl106": -0.77}, "gap_eV": {"r²SCAN+rVV10": 6.88, "HSE06-D3(BJ)": 7.89}, "dipole_e_Å": -1.03}, {"state": "the surface after the step", "is": "a minimum", "lengths_Å": {"Cl106–Si82": 2.01}, "bonded_neighbours_Å": {"Si82": "O86 1.61, O80 1.61, O58 1.62, Cl106 2.01", "Cl106": "Si82 2.01"}, "bader_charges_e": {"Si82": 3.3, "Cl106": -0.77}, "gap_eV": {"r²SCAN+rVV10": 6.83, "HSE06-D3(BJ)": 7.82}, "band_edges_from_the_vacuum_eV": {"r²SCAN+rVV10": {"highest_filled": -9.06, "lowest_empty": -2.23}, "HSE06-D3(BJ)": {"highest_filled": -9.79, "lowest_empty": -1.97}}, "dipole_e_Å": -0.99}, {"state": "the leaving gas", "is": "a molecule of HF", "lengths_Å": {"H105–F102": 0.92}, "stiff_vibrations_per_cm": [4093], "bonded_neighbours_Å": {"F102": "H105 0.92", "H105": "F102 0.92"}, "bader_charges_e": {"F102": -0.72, "H105": 0.72}, "homo_lumo_gap_eV": {"r²SCAN+rVV10": 9.74, "HSE06-D3(BJ)": 10.74}}]}, "structures": {"about": "Positions in Å of the reacting groups and the atoms that hold them, with the vacuum along +z. The minima and saddles are r²SCAN+rVV10's. The slab is periodic in its plane, so two bonded atoms may be printed a cell apart.", "the path's start": "O58 3.65 1.49 11.76; O80 2.21 3.57 12.37; Si82 3.51 2.72 12.79; O86 4.83 3.63 12.82; F102 3.29 2.17 14.25; H105 2.89 4.19 15.65; Cl106 3.15 5.40 15.32", "the saddle": "O58 3.76 1.66 11.71; O80 2.19 3.65 12.39; Si82 3.45 2.77 12.88; O86 4.81 3.66 12.84; F102 2.53 1.40 13.74; H105 2.63 1.97 14.72; Cl106 3.36 3.26 15.17", "the path's end": "O58 3.66 1.58 11.69; O80 2.18 3.60 12.39; Si82 3.48 2.75 12.80; O86 4.77 3.71 12.84; F102 1.04 -1.26 14.91; H105 1.96 -1.21 14.85; Cl106 3.21 1.93 14.63"}, "run_times": ["search for a molecule's low forms with the learned potential OrbMol-v2, 2 runs (2 atoms): 9 to 16 s each on 8 vCPUs (AMD EPYC).", "search for the step's paths with the learned potential PET-MAD and D3(BJ) (106 atoms): 1,703 s on 16 vCPUs (AMD EPYC).", "r²SCAN+rVV10 relaxation, with the learned potential PET-MAD choosing the steps, 6 runs (104 to 106 atoms): 38 to 62 s each on 16 vCPUs (AMD EPYC).", "r²SCAN+rVV10 single point, with a search for lower electronic states, 9 runs (104 to 106 atoms): 51 to 110 s each on 16 vCPUs (AMD EPYC, Intel Xeon).", "r²SCAN+rVV10 relaxation of a molecule in the DFT code, with the learned potential PET-MAD choosing the steps, 3 runs (2 atoms): 9 to 15 s each on 8 vCPUs (AMD EPYC).", "r²SCAN+rVV10 single point of a molecule in the DFT code, with a search for lower electronic states, 5 runs (2 atoms): 13 to 37 s each on 8 vCPUs (AMD EPYC).", "r²SCAN+rVV10 search for saddles and their ends in the DFT code, with the learned potential PET-MAD choosing the steps (106 atoms): 1,735 s on 16 vCPUs (Intel Xeon).", "rev-vdW-DF2 single point of a molecule in the DFT code, with a search for lower electronic states, 4 runs (2 atoms): 14 to 21 s each on 8 vCPUs (AMD EPYC).", "RPBE single point of a molecule in the DFT code, with a search for lower electronic states, 4 runs (2 atoms): 8 to 9 s each on 8 vCPUs (AMD EPYC).", "HSE06-D3(BJ) single point of a molecule in the DFT code, with a search for lower electronic states, 4 runs (2 atoms): 13 to 19 s each on 8 vCPUs (AMD EPYC).", "ωB97M-V single point of a molecule in the DFT code, with a search for lower electronic states, 4 runs (2 atoms): 36 to 66 s each on 8 vCPUs (AMD EPYC).", "rev-vdW-DF2 single point, with a search for lower electronic states, 3 runs (104 atoms): 32 to 58 s each on 16 vCPUs (AMD EPYC).", "RPBE single point, with a search for lower electronic states, 3 runs (104 atoms): 21 to 37 s each on 16 vCPUs (AMD EPYC).", "HSE06-D3(BJ) single point, with a search for lower electronic states, 2 runs (104 atoms): 18 to 20 s each on one H200.", "ωB97M-V single point, with a search for lower electronic states, 2 runs (104 atoms): 26 to 30 s each on one H200.", "rev-vdW-DF2 single points on 4 structures in the DFT code, with a search for lower electronic states (106 atoms): 184 s on 16 vCPUs (Intel Xeon).", "RPBE single points on 4 structures in the DFT code, with a search for lower electronic states (106 atoms): 83 s on 16 vCPUs (AMD EPYC).", "HSE06-D3(BJ) single points on 4 structures in the DFT code, with a search for lower electronic states (106 atoms): 58 s on one H200.", "ωB97M-V single points on 4 structures in the DFT code, with a search for lower electronic states (106 atoms): 117 s on one H200.", "r²SCAN+rVV10 force constants by finite differences in the DFT code, 5 runs (104 to 106 atoms): 189 to 539 s each on 16 vCPUs (AMD EPYC, Intel Xeon).", "r²SCAN+rVV10 force constants by finite differences in the DFT code, 2 runs (2 atoms): 25 to 41 s each on 8 vCPUs (AMD EPYC).", "search for bound states with the learned potential PET-MAD and D3(BJ) (106 atoms): 182 s on 16 vCPUs (Intel Xeon).", "HSE06-D3(BJ) single point, with a search for lower electronic states (104 atoms): 127 s on 16 vCPUs (AMD EPYC).", "ωB97M-V single point, with a search for lower electronic states (104 atoms): 360 s on 16 vCPUs (AMD EPYC).", "search for low forms with the learned potential PET-MAD and D3(BJ) (104 atoms): 664 s on 16 vCPUs (AMD EPYC).", "r²SCAN+rVV10 relaxation of a molecule in the DFT code, with the learned potential OrbMol-v2 choosing the steps, 2 runs (2 atoms): 12 to 13 s each on 16 vCPUs (AMD EPYC).", "single points of a molecule or a capped cluster in HSE06-D3(BJ), ωB97M-V, r²SCAN+rVV10, in a triple-zeta basis, in the DFT code, 7 runs (2 to 10 atoms): 3 to 5 s each on 8 vCPUs (AMD EPYC).", "CCSD(T) of a molecule or a capped cluster in a triple-zeta basis, with MP2 in a quadruple-zeta one, in the DFT code, 4 runs (2 to 8 atoms): 3 to 20 s each on 8 vCPUs (AMD EPYC).", "CCSD(T) of a molecule or a capped cluster in a triple-zeta basis, with MP2 in a quadruple-zeta one, in the DFT code, 3 runs (10 atoms): 13 to 51 s each on 16 vCPUs (AMD EPYC, Intel Xeon)."]}